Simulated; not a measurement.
{"formula": "LiP5", "space_group": "Pna2_1", "property": "Seebeck coefficient against doping and temperature", "of": {"carriers": "holes"}, "method": {"name": "Boltzmann equation at a constant relaxation time, on HSE06's bands with spin–orbit coupling, as our own script fitted them to its levels and r²SCAN's", "program": "The DFT code and BoltzTraP2 26.3.1", "known_error": "In our only tests with gaps over 1 eV in r²SCAN, on three oxides and TiCoSb, whose gaps reach 2.2 eV, it fell short of all 14 measured coefficients, typically by a third. Our checks add no k-points between the lines that a note describes, so a value can occasionally be off by several times what they show, above all where many bands cross near an edge, as in a supercell."}, "notes": ["Each mass is that of one parabolic band with as many holes and the same conductivity or Seebeck coefficient.", "The values without an axis are for grains of all orientations side by side.", "While one sign of carrier conducts, the coefficient depends on how the relaxation time changes with energy, and not on its length. The second set of values has scattering in proportion to the density of states, which in doped crystals missed measurements by more, nearly always falling short, and sometimes had the wrong sign.", "The highest power factor is sought among the dopings of 10¹⁷ to 10²¹ per cm³ that give the coefficient the carriers' own sign, and leave the Fermi level within 0.5 eV of the gap.", "Doping only moves the Fermi level in the static crystal's bands, which is crude at 10²¹ per cm³. Phonon drag and polarons are left out, and whether the crystal can be so doped or so heated isn't calculated.", "The remaining notes are on the crystal's structure and ground state.", "The gap in r²SCAN is typically 20 to 30% too narrow, by our tests."], "structure": {"cell": {"a": 10.52, "b": 6.689, "c": 6.588}, "sites": [["Li", "4a", 0.0781, 0.0373, 0], ["P", "4a", 0.0854, 0.5836, 0.3738], ["P", "4a", 0.0927, 0.5953, 0.858], ["P", "4a", 0.1304, 0.1105, 0.6306], ["P", "4a", 0.1915, 0.4459, 0.1154], ["P", "4a", 0.1919, 0.4214, 0.6154]], "relaxed_in": "r²SCAN", "starting_structure": "a measured one from the Crystallography Open Database"}, "values": {"net_doping_per_cm3": [1e+18, 1e+19, 1e+20, 1e+21], "seebeck_coefficient_microvolt_per_K": {"300 K": [559, 362, 177, 50], "600 K": [651, 453, 259, 97], "900 K": [707, 509, 313, 134]}, "seebeck_coefficient_with_scattering_by_density_of_states_microvolt_per_K": {"300 K": [503, 307, 131, 5], "600 K": [592, 395, 202, 31], "900 K": [644, 446, 250, 66]}, "seebeck_coefficient_by_axis_microvolt_per_K": {"a": {"300 K": [null, null, 170, 69], "600 K": [655, 458, 266, 117], "900 K": [719, 520, 325, 149]}, "b": {"300 K": [565, 368, 183, 44], "600 K": [652, 454, 259, 90], "900 K": [705, 506, 310, 130]}, "c": {"300 K": [558, 360, 173, 40], "600 K": [643, 445, 250, 84], "900 K": [696, 498, 301, 122]}}, "conductivity_over_relaxation_time_1e18_per_ohm_m_s": {"300 K": [0.041, 0.4, 3.8, 27], "600 K": [0.032, 0.32, 3.1, 23], "900 K": [0.025, 0.25, 2.4, 19]}, "conductivity_over_relaxation_time_by_axis_1e18_per_ohm_m_s": {"a": {"300 K": [null, null, 3.3, 23], "600 K": [0.028, 0.28, 2.7, 22], "900 K": [0.022, 0.22, 2.2, 18]}, "b": {"300 K": [0.054, 0.54, 5.2, 38], "600 K": [0.045, 0.45, 4.3, 32], "900 K": [0.034, 0.34, 3.3, 26]}, "c": {"300 K": [0.031, 0.31, 2.9, 19], "600 K": [0.024, 0.24, 2.3, 16], "900 K": [0.018, 0.18, 1.7, 13]}}, "undoped_seebeck_coefficient_microvolt_per_K": {"900 K": -271}, "undoped_seebeck_coefficient_with_scattering_by_density_of_states_microvolt_per_K": {"900 K": -564}, "undoped_seebeck_coefficient_by_axis_microvolt_per_K": {"a": {"900 K": null}, "b": {"900 K": 154}, "c": {"900 K": -740}}, "undoped_conductivity_over_relaxation_time_1e18_per_ohm_m_s": {"900 K": 5.8e-05}, "undoped_conductivity_over_relaxation_time_by_axis_1e18_per_ohm_m_s": {"a": {"900 K": 4e-05}, "b": {"900 K": 5.6e-05}, "c": {"900 K": 7.7e-05}}, "undoped_carriers_of_each_sign_per_cm3": {"900 K": 910000000000000.0}, "fermi_level_below_the_valence_band_top_eV": {"300 K": [-0.1, -0.04, 0.03, 0.18], "600 K": [-0.27, -0.15, -0.02, 0.15], "900 K": [-0.46, -0.29, -0.1, 0.11]}, "conductivity_mass_in_electron_masses": {"300 K": [0.7, 0.7, 0.74, 1.1], "600 K": [0.87, 0.87, 0.91, 1.2], "900 K": [1.1, 1.1, 1.2, 1.5]}, "seebeck_mass_in_electron_masses": {"300 K": [1.7, 1.7, 1.7, 1.7], "600 K": [1.7, 1.7, 1.7, 1.7], "900 K": [1.7, 1.7, 1.7, 1.7]}, "highest_power_factor_over_relaxation_time_1e10_W_per_m_K2_s": {"300 K": 12, "600 K": 26, "900 K": 36}, "doping_at_that_power_factor_per_cm3": {"300 K": 1e+20, "600 K": 4e+20, "900 K": 6e+20}, "seebeck_coefficient_at_that_power_factor_microvolt_per_K": {"300 K": 152, "600 K": 161, "900 K": 175}, "gap_of_these_bands_eV": 1.97}, "ground_state": {"method": "r²SCAN", "program": "dft", "energy_above_hull_meV_per_atom": 13, "magnetic_order": "none"}, "notes_on_the_results": {"notes": ["The bands are r²SCAN's, corrected by a fit to HSE06's own levels at 37 k-points. Near the edges the fit misses a point that is left out of it by about 3 meV, on average.", "The bands have a gap of 1.97 eV, against a gap of 1.50 eV in r²SCAN with spin–orbit coupling.", "Within 0.3 eV of their top, the valence bands have maxima at a point near k = (0.25, 0.35, 0) (4 valleys), at the zone-boundary point k = (0, 0.5, 0) (one valley, in one spin–orbit branch, 0.10 eV lower), at a point near k = (0.39, 0, 0.42) (2 valleys, 0.27 eV lower) and at a point near k = (0.5, 0, 0.38) (2 valleys, 0.28 eV lower). Here k is in the reciprocal axes of the conventional cell. Valleys with a barrier of under 15 meV between them count as one. Where the coupling parts the spins, a valley that is named for a point may lie beside it. Where two bands cross, the interpolation can make the crossing look like a valley.", "The sums count the calculated bands' states within 1.2 eV of the band edges, with BoltzTraP2's limit on the Fermi function's argument (fd._FD_XMAX) set to 60. For the second set, our script finds the mean squared velocity at each energy in bins of 0.005 meV, on up to eight randomly shifted k-meshes.", "BoltzTraP2 interpolated the bands from 528 k-points that symmetry leaves distinct, and misses further points near the edges by about 3 meV. The crystal's lattice planes lie up to 10.5 Å apart, so each k-point near a band edge was put on a line of 12 across the zone, at right angles to those planes. As a check, the sums were repeated with lines of half as many, and with a Fourier series that is smoother from one line to the next, each time with other random shifts. That changes the given tables of Seebeck coefficients and conductivities by 5% or less, with a coefficient's size taken as at least 86 μV/K and at most 500. Any that it changes by over 5%, or doesn't give, is null, as is an axis's coefficient wherever its conductivity is. So is any mass or power factor that rests on one, or itself changes by over 10%, or whose best doping isn't settled.", "The undoped values hang on the gap, and the coefficient above all on the assumption that electrons and holes have the same relaxation time. At 900 K they hold only for a perfect crystal, since a real one's defects can outnumber so few carriers. At 300 and 600 K so few carriers cross the gap that they aren't given."]}, "run_times": {"this_property": ["r²SCAN+SOC single point with band energies, 9 runs (24 atoms, 24 k-points): from 10 s (bands at 1 k-point) to 2.7 min (bands at 82 k-points) on 16 vCPUs, summing to 8.2 min.", "Gaussian-process model of a hybrid's correction to the bands, 3 runs: 3 to 4 s each on 4 vCPUs (Intel Xeon), summing to 10 s.", "HSE06+SOC single point with band energies, 2 runs (24 atoms, 8 k-points, light settings): 5.2 min (bands at 14 k-points) and 6.0 min (bands at 18 k-points) on 16 vCPUs (AMD EPYC).", "r²SCAN+SOC single point with band energies, 2 runs (24 atoms, 24 k-points, bands at 118 k-points): 4.4 to 5.4 min each on 16 vCPUs (Intel Xeon).", "BoltzTraP2, band interpolation and Boltzmann transport, 3 runs (24 atoms, 36 bands): from 27 s (528 irreducible k-points) to 28 s (437 irreducible k-points) on 4 vCPUs (AMD EPYC), summing to 82 s.", "BoltzTraP2, band interpolation and search for valleys (24 atoms, 36 bands, 298 irreducible k-points): 4 s on 4 vCPUs (AMD EPYC).", "Together these used 7.9 vCPU-hours."]}}